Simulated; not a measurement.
{"formula": "SrCaAuBi", "space_group": "F-43m", "property": "surface energy and band edges", "of": {"face": "(3 3 1)", "terminations": ["half a plane of Au, with Sr at 0.44 Å beneath it as cut", "half a plane of Au, with Ca at 0.44 Å beneath it as cut"]}, "method": {"name": "r²SCAN+rVV10 on a slab, with HSE06 for the band edges that are marked so", "program": "dft", "known_error": "In our tests on ten faces, ionisation energies were on average 0.4 eV off in HSE06 and 0.8 in r²SCAN, and up to 1.1 and 1.7 too low (MgO), and seven faces' affinities 0.3 and 0.4 eV off on average, and up to 0.9 and 1.2; the surface energy is untested."}, "notes": ["The cut leaves half of one plane on each side, and a face that ends in a whole plane can have very different values.", "The cut breaks 6.1 Ca–Au (3.35 Å), 6.1 Sr–Au (3.35 Å), 4.6 Ca–Bi (3.35 Å) and 4.6 Sr–Bi (3.35 Å) bonds per nm², besides 10.8 Sr–Ca (3.86 Å) contacts, for the two new faces together.", "The slab's two sides differ, so its energy and stress are their means, and any pair of numbers is in the order of the terminations.", "The slab is bare and stoichiometric. A learned potential (PET-OMat) chose its cut and starting positions, from which r²SCAN+rVV10 relaxed it, with its middle held. A reconstruction may have been missed.", "The remaining notes are on the crystal's structure and ground state.", "The ground state's two gaps alone don't show whether spin–orbit coupling has inverted the bands.", "Without spin–orbit coupling, the gap in r²SCAN+rVV10 of a compound of Pb, Bi or Po can be far wider than the real one, as it is in PbTe and Bi₂Te₃.", "With spin–orbit coupling a gap in r²SCAN+rVV10 is usually too narrow, unless the bands are inverted, so it needn't be nearer the real one than the gap without."], "caution": "Some of these results are doubtful; see the notes after them.", "values": {"mean_surface_energy_J_per_m2": 0.69, "ionisation_energy_eV": [3.1, 3.36], "electron_affinity_eV": [2.6, 2.86], "ionisation_energy_hse06_eV": [3.01, 3.26], "electron_affinity_hse06_eV": [2.58, 2.84], "mean_tensile_surface_stress_averaged_over_directions_N_per_m": 0.8, "outer_atoms_move_out_from_slab_middle_A": [{"Au": -0.34}, {"Au": -0.4}]}, "structure": {"cell": {"a": 7.726}, "sites": [["Sr", "4a", 0, 0, 0], ["Ca", "4b", 0.5, 0.5, 0.5], ["Au", "4c", 0.25, 0.25, 0.25], ["Bi", "4d", 0.75, 0.75, 0.75]], "relaxed_in": "r²SCAN+rVV10", "starting_structure": "a calculated one from the Alexandria database", "slab": {"atoms": 80, "thickness_A": 17.7, "surface_cell": {"a": 10.93, "b": 12.22, "gamma": 77.1}}}, "ground_state": {"method": "r²SCAN+rVV10", "program": "dft", "energy_above_hull_meV_per_atom": 54, "magnetic_order": "none"}, "notes_on_the_results": {"notes": ["The values leave out spin–orbit coupling, which takes the crystal's gap from 0.50 to 0.23 eV, and can move both band edges. If it inverts the bands, the real face may have states that cross the gap.", "Another cut of this face, which the learned potential puts about as low or lower, wasn't calculated to the end or failed a check."]}, "run_times": {"this_property": ["The learned potential PET-OMat, first guess at the structure, which DFT may not use (4 atoms): 9 s on 4 vCPUs (AMD EPYC).", "The learned potential PET-OMat, screening and relaxations of candidate slabs, 3 runs (at most 128 atoms): from 33 s (1 face) to 79 s (9 faces) on 16 vCPUs (AMD EPYC), summing to 2.8 min.", "r²SCAN+rVV10 relaxation in a fixed cell, 6 runs (cell with vacuum): from 18 s (24 atoms, 15 k-points, 4 steps) to 2.2 min (80 atoms, 6 k-points, 5 steps) on 16 vCPUs (AMD EPYC), summing to 5.2 min.", "r²SCAN+rVV10 single point, 13 runs: from 8 s (20 atoms, 36 k-points, cell with vacuum) to 3.1 min (80 atoms, 9 k-points, cell with vacuum) on 16 vCPUs (AMD EPYC), summing to 9.8 min.", "r²SCAN+rVV10 single point, 7 runs: from 11 s (4 atoms, 288 k-points) to 35 s (4 atoms, 1,500 k-points) on 4 vCPUs (AMD EPYC), summing to 2.5 min.", "r²SCAN+rVV10 single point with band energies, 3 runs (cell with vacuum): from 85 s (32 atoms, 24 k-points, bands at 22 k-points) to 5.4 min (80 atoms, 9 k-points, bands at 14 k-points) on 16 vCPUs, summing to 8.4 min.", "r²SCAN+rVV10 single point with band energies, 2 runs (4 atoms, bands at 1 k-point): 5 s (5×5×5 k-mesh) and 5 s (6×6×6 k-mesh) on 4 vCPUs (AMD EPYC).", "HSE06 single point with band energies (4 atoms, 5×5×5 k-mesh, bands at 3 k-points): 21 s on 16 vCPUs (AMD EPYC).", "HSE06 single point, 3 runs (cell with vacuum): from 54 s (24 atoms, 6 k-points) to 3.2 min (56 atoms, 4 k-points) on 16 vCPUs (AMD EPYC), summing to 5.0 min.", "Together these used 8.6 vCPU-hours.", "These runs were for 5 cuts of its faces together."]}}